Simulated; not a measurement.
{"formula": "Sc2VO4(AsO4)", "space_group": "I-4m2", "property": "Seebeck coefficient against doping and temperature", "of": {"carriers": "electrons"}, "method": {"name": "Boltzmann equation at a constant relaxation time, on HSE06's bands with spin–orbit coupling, as our own script fitted them to its levels and r²SCAN's", "program": "The DFT code and BoltzTraP2 26.3.1", "known_error": "In our only tests with gaps over 1 eV in r²SCAN, on three oxides and TiCoSb, whose gaps reach 2.2 eV, it fell short of all 14 measured coefficients, typically by a third."}, "notes": ["BoltzTraP2 interpolated the bands from 76 k-points that symmetry leaves distinct, and misses further points near the edges by about 1 meV.", "Each mass is that of one parabolic band with as many electrons and the same conductivity or Seebeck coefficient.", "The values without an axis are for grains of all orientations side by side.", "While one sign of carrier conducts, the coefficient depends on how the relaxation time changes with energy, and not on its length. The second set of values has scattering in proportion to the density of states, which in doped crystals missed measurements by more, nearly always falling short, and sometimes had the wrong sign.", "The highest power factor is sought among the dopings of 10¹⁷ to 10²¹ per cm³ that give the coefficient the carriers' own sign, and leave the Fermi level within 0.5 eV of the gap.", "Doping only moves the Fermi level in the static crystal's bands, which is crude at 10²¹ per cm³. Phonon drag and polarons are left out, and whether the crystal can be so doped or so heated isn't calculated.", "The remaining notes are on the crystal's structure and ground state.", "In our tests on thirteen oxides of pentavalent V, the gap in r²SCAN was from 13% narrower than the measured one to 30% wider, and more often wider."], "values": {"net_doping_per_cm3": [1e+18, 1e+19, 1e+20, 1e+21], "seebeck_coefficient_microvolt_per_K": {"300 K": [-565, -368, -182, -51], "600 K": [-658, -460, -266, -102], "900 K": [-719, -521, -325, -148]}, "seebeck_coefficient_with_scattering_by_density_of_states_microvolt_per_K": {"300 K": [-510, -314, -135, -18], "600 K": [-600, -402, -209, -41], "900 K": [-655, -457, -261, -77]}, "seebeck_coefficient_by_axis_microvolt_per_K": {"a": {"300 K": [-565, -368, -182, -50], "600 K": [-656, -458, -263, -93], "900 K": [-712, -514, -318, -137]}, "c": {"300 K": [-565, -368, -181, -55], "600 K": [-664, -467, -274, -121], "900 K": [-736, -538, -343, -171]}}, "conductivity_over_relaxation_time_1e18_per_ohm_m_s": {"300 K": [0.015, 0.15, 1.5, 13], "600 K": [0.013, 0.13, 1.3, 10], "900 K": [0.01, 0.1, 1.0, 8.0]}, "conductivity_over_relaxation_time_by_axis_1e18_per_ohm_m_s": {"a": {"300 K": [0.017, 0.17, 1.6, 14], "600 K": [0.015, 0.15, 1.4, 11], "900 K": [0.011, 0.11, 1.1, 8.3]}, "c": {"300 K": [0.013, 0.13, 1.2, 10], "600 K": [0.011, 0.11, 1.1, 9.1], "900 K": [0.009, 0.089, 0.88, 7.5]}}, "fermi_level_above_the_conduction_band_bottom_eV": {"300 K": [-0.11, -0.04, 0.03, 0.18], "600 K": [-0.27, -0.15, -0.02, 0.15], "900 K": [-0.47, -0.29, -0.11, 0.1]}, "conductivity_mass_in_electron_masses": {"300 K": [1.8, 1.8, 1.9, 2.2], "600 K": [2.1, 2.1, 2.1, 2.7], "900 K": [2.7, 2.8, 2.8, 3.5]}, "seebeck_mass_in_electron_masses": {"300 K": [1.7, 1.7, 1.8, 1.7], "600 K": [1.8, 1.8, 1.8, 1.8], "900 K": [1.9, 1.9, 1.9, 2.0]}, "highest_power_factor_over_relaxation_time_1e10_W_per_m_K2_s": {"300 K": 5.2, "600 K": 12, "900 K": 18}, "doping_at_that_power_factor_per_cm3": {"300 K": 2e+20, "600 K": 4e+20, "900 K": 7e+20}, "seebeck_coefficient_at_that_power_factor_microvolt_per_K": {"300 K": -137, "600 K": -155, "900 K": -171}, "gap_of_these_bands_eV": 4.77}, "structure": {"cell": {"a": 6.753, "c": 6.119}, "sites": [["Sc", "2a", 0, 0, 0], ["Sc", "2c", 0, 0.5, 0.25], ["V", "2b", 0, 0, 0.5], ["As", "2d", 0, 0.5, 0.75], ["O", "8i", 0.1915, 0, 0.6806], ["O", "8i", 0.3123, 0, 0.0687]], "relaxed_in": "r²SCAN", "starting_structure": "a calculated one, made by putting other elements into a structure from the Materials Project or the Crystallography Open Database and relaxing it with the learned potential PET-OMat"}, "ground_state": {"method": "r²SCAN", "program": "dft", "energy_above_hull_meV_per_atom": 1, "magnetic_order": "none"}, "notes_on_the_results": {"notes": ["The bands are r²SCAN's, corrected by a fit to HSE06's own levels at 45 k-points. Near the edges the fit misses a point that is left out of it by about 3 meV, on average.", "The bands have a gap of 4.77 eV, against a gap of 3.55 eV in r²SCAN with spin–orbit coupling.", "Within 0.3 eV of their bottom, the conduction bands have minima at Γ (one valley)."]}, "run_times": {"this_property": ["r²SCAN+SOC single point with band energies, 2 runs (12 atoms, 4×4×4 k-mesh): 12 s (bands at 36 k-points) and 13 s (bands at 65 k-points) on 16 vCPUs.", "r²SCAN+SOC single point with band energies (12 atoms, 4×4×4 k-mesh, bands at 6 k-points): 35 s on 4 vCPUs (Intel Xeon).", "Gaussian-process model of a hybrid's correction to the bands, 3 runs: 1 to 2 s each on 4 vCPUs (AMD EPYC), summing to 4 s.", "HSE06+SOC single point with band energies, 2 runs (12 atoms, 3×3×3 k-mesh, light settings): 60 s (bands at 22 k-points) and 2.0 min (bands at 17 k-points) on 16 vCPUs.", "BoltzTraP2, band interpolation and Boltzmann transport (12 atoms, 22 bands, 76 irreducible k-points): 14 s on 4 vCPUs (AMD EPYC).", "BoltzTraP2, band interpolation and search for valleys (12 atoms, 22 bands, 76 irreducible k-points): 3 s on 4 vCPUs (AMD EPYC).", "Together these used 59 vCPU-minutes."]}}